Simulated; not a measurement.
{"formula": "Sr3Th2UN6", "space_group": "C2/m", "property": "Bader charges", "method": {"name": "r²SCAN, with Bader's analysis of the density", "program": "our DFT code", "known_error": "In our tests on over 100 crystals, our DFT code's and VASP's mean charges of an element differed by 0.01 e in the median, and by about 0.3 e at most, in perchlorates, where our DFT code's match a calculation with all the electrons."}, "notes": ["A Bader charge is not an oxidation state: in a salt it's usually smaller, and in an alloy it also counts how the atoms share the space.", "Our own script averages the atoms' charges, and gives any maximum of the density on a bond between two like atoms of a non-metal or metalloid to those atoms.", "Electrons between the atoms, as in an electride, count as an atom's unless the density has a maximum there.", "The values leave out spin–orbit coupling.", "The remaining notes are on the crystal's structure and ground state.", "A partly filled 5f shell has several states in r²SCAN, and a calculation can end in one that is up to 0.1 eV per atom above the lowest, with another gap and another ranking of the magnetic orders. In our tests, r²SCAN's volumes for metals with moments on uranium ran from 4% too small to 7% too large. In our tests against measurement, r²SCAN bound U₂N₃ too strongly, by 0.12 to 0.15 eV per atom, though it had UN's formation energy right.", "r²SCAN can give a metal moments that are too large, or that the real one lacks, and can choose the wrong order."], "caution": "The crystal's structure or ground state is in some doubt; see the notes after the results.", "values": {"mean_charges_e": {"Sr": 1.37, "Th": 2.25, "U": 2.29, "N": -1.82}, "mean_basin_volumes_Å3": {"Sr": 18.1, "Th": 19.8, "U": 16.9, "N": 16.5}}, "structure": {"cell": {"a": 6.347, "b": 10.993, "c": 6.379, "beta": 109.38}, "sites": [["Sr", "2a", 0, 0, 0], ["Sr", "4g", 0, 0.3353, 0], ["Th", "4h", 0, 0.1668, 0.5], ["U", "2d", 0, 0.5, 0.5], ["N", "4i", 0.2545, 0, 0.7021], ["N", "8j", 0.2239, 0.3437, 0.7025]], "relaxed_in": "r²SCAN", "starting_structure": "a calculated one from the Alexandria database"}, "ground_state": {"method": "r²SCAN", "program": "our DFT code", "energy_above_hull_meV_per_atom": 0, "magnetic_order": "antiferromagnetic", "kind_of_order_is_decided_in_this_method": false}, "notes_on_the_results": {"notes": ["The remaining notes are on the crystal's structure and ground state.", "The ground state's moments on uranium are the spins alone, without the orbital moments that spin–orbit coupling brings. The real moments on uranium, and their order, may be quite different, and in many such metals they vanish.", "The magnetic order is undecided, since the lowest states are too close to rank with confidence.", "The ground state's Fermi level lies about 0.6 eV above a gap of about 0.4 eV, with 2 electrons between them for every 24 atoms. DFT can miss strong correlation in the 5f bands of uranium, so the real states at the Fermi level may be quite different."]}, "run_times": {"this_property": ["Our DFT code, r²SCAN single point with Bader charges (24 atoms, 256 k-points, spin-polarised): 51 s on 16 vCPUs (AMD EPYC)."]}}